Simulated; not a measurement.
{"formula": "Na2ZrCl6", "space_group": "R-3", "property": "refractive index and optical absorption", "method": {"name": "r²SCAN+rVV10 by independent particles, moved to HSE06's gap, without excitons, local fields, phonons or spin–orbit coupling", "program": "dft", "known_error": "In our tests on 54 crystals with direct gaps over 1.2 eV, it missed the refractive index measured below the gap by 3% on average, while Abbe numbers were about a quarter too high, and absorption near the edge was often only half the measured."}, "notes": ["Local fields would lower the index and the absorption most for light polarised perpendicular to its layers. In our tests on four layered semiconductors, that index less the one within the layers was 0.2 to 0.6 too high, so a large birefringence may be half the real one, and a small one many times too small or of the wrong sign.", "The onsets rest on HSE06's gap, which is too narrow in such halides, and leave out excitons, which lower a real edge and so take back part of that error. In our tests on five, that gap lay from 1.5 eV under the measured edge of absorption to 0.3 above it.", "The remaining notes are on the crystal's structure and ground state.", "The gap of a halide in r²SCAN+rVV10 is typically 25 to 35% too narrow, by our tests."], "structure": {"cell": {"a": 6.793, "c": 17.24}, "sites": [["Na", "6c", 0, 0, 0.3252], ["Zr", "3a", 0, 0, 0], ["Cl", "18f", -0.0149, 0.2922, 0.9179]], "relaxed_in": "r²SCAN+rVV10", "starting_structure": "a calculated one, made by putting other elements into a structure from the Materials Project or the Crystallography Open Database and relaxing it with the learned potential PET-OMat"}, "values": {"refractive_index_at_long_wavelengths": 1.77, "electronic_permittivity": 3.12, "refractive_index_at_589_nm": 1.81, "refractive_index_at_589_nm_by_polarisation": {"across c": 1.81, "along c": 1.8}, "birefringence_at_long_wavelengths": 0.013, "birefringence_at_589_nm": 0.012, "abbe_number": 27, "onset_of_direct_absorption_at_1_per_μm_eV": 4.98, "onset_above_band_gap_eV": 0.07, "onset_of_direct_absorption_at_10_per_μm_eV": 5.14, "direct_absorption_at_589_nm_per_μm": 0, "efficiency_of_an_ideal_solar_cell_0.5_μm_thick_by_direct_absorption_percent": 0.0}, "ground_state": {"method": "r²SCAN+rVV10", "program": "dft", "energy_above_hull_meV_per_atom": 0, "magnetic_order": "none"}, "notes_on_the_results": {"notes": ["Every transition is moved up by 0.90 eV, which makes the least direct gap 4.95 eV, as in HSE06. The band gap in HSE06 is 4.91 eV, and without phonons nothing is absorbed between the two.", "The transition across r²SCAN+rVV10's least direct gap, at Γ, is weak: its Kane energy 2|p|²/m is 0.52 eV, as a mean over polarisations (0.00 across c and 1.6 along c). The first transition at that point whose mean Kane energy is 1 eV or more lies 0.49 eV higher.", "Some polarisation reaches 1 per μm at 4.95 eV, and at 5.06 eV all of them do, a spread of 0.11 eV. By axis, it is first reached at 5.06 eV across c and 4.95 eV along c.", "Up to 12 eV, the mean ε₂, smoothed by 0.1 eV, has peaks of 4.8 at 5.8 eV, 0.62 at 6.7 eV, 4.0 at 8.1 eV and 3.6 at 9.2 eV."]}, "run_times": {"this_property": ["HSE06 single point with band energies (9 atoms, 3×3×3 k-mesh, bands at 3 k-points): 15 s on 16 vCPUs (Intel Xeon Platinum 8175M).", "r²SCAN+rVV10 single point with independent-particle optics (9 atoms, 4×4×4 k-mesh, 84 bands, k·p interpolation between the k-points): 25 s on 4 vCPUs (Intel Xeon).", "r²SCAN+rVV10 single point with independent-particle optics (9 atoms, 4×4×4 k-mesh, 1 k-point for the optics, 27 empty bands): 16 s on 4 vCPUs (Intel Xeon).", "Together these used 6.7 vCPU-minutes."]}}